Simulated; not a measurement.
{"formula": "Y4SbAs2P", "space_group": "P2/m", "property": "band gap", "method": {"name": "HSE06, without phonons or spin–orbit coupling, but for the values that name the coupling", "program": "dft", "known_error": "In our tests HSE06 closed several narrow gaps, of up to 0.3 eV, and an optical one of 0.75 eV. A zero can also be false where the real crystal has a lower symmetry."}, "structure": {"cell": {"a": 7.184, "b": 4.14, "c": 7.202, "beta": 109.41}, "sites": [["Y", "2m", 0.2511, 0, 0.7408], ["Y", "2n", 0.2587, 0.5, 0.2631], ["Sb", "1a", 0, 0, 0], ["As", "1e", 0.5, 0.5, 0], ["As", "1g", 0.5, 0, 0.5], ["P", "1f", 0, 0.5, 0.5]], "relaxed_in": "r²SCAN+rVV10", "starting_structure": "a calculated one from the Alexandria database"}, "values": {"band_gap_eV": 0.0, "band_gap_with_spin_orbit_eV": 0.0}, "ground_state": {"method": "r²SCAN+rVV10", "program": "dft", "energy_above_hull_meV_per_atom": 42, "band_gap_eV": 0.0, "band_gap_with_spin_orbit_eV": 0.0, "magnetic_order": "none"}, "notes_on_the_results": {"notes": ["When HSE06 is made self-consistent with spin–orbit coupling, there is still no gap."]}, "run_times": {"this_property": ["HSE06 single point with band energies (8 atoms, 80 k-points, bands at 5 k-points): 26 s on 16 vCPUs (AMD EPYC).", "r²SCAN+SOC single point with band energies (8 atoms, 128 k-points, with a search for the band edges over many further k-points): 15 s on 16 vCPUs (AMD EPYC).", "HSE06+SOC single point with band energies (8 atoms, 80 k-points, bands at 2 k-points): 2.5 min on 16 vCPUs (AMD EPYC).", "r²SCAN single point (8 atoms, 54 k-points): 9 s on 4 vCPUs (AMD EPYC).", "r²SCAN single point (8 atoms, 420 k-points): 7 s on 16 vCPUs (AMD EPYC).", "r²SCAN single point with band energies (8 atoms, 240 k-points, bands at 324 k-points): 12 s on 16 vCPUs (AMD EPYC).", "Together these used 56 vCPU-minutes."]}}